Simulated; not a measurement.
{"material": "amorphous B₃₁Si₂₆Al₂₄Ti₁₉ oxide", "family": "silicate glasses and oxynitrides", "design": {"base": "Si", "second": "B", "second_percent": 31, "third": "Al", "third_percent": 24, "fourth": "Ti", "fourth_percent": 19, "nitrogen": 0}, "nominal_atomic_percent": {"Al": 8.81, "B": 11.38, "O": 63.3, "Si": 9.54, "Ti": 6.97}, "method": "The learned potential PET-MAD-S 1.6 cooled 6 melts of about 100 atoms (starting temperature 3600 to 4300 K) at 100 to 120 K/ps, with its pressure corrected to DFT's, to 45% of their starting temperature, and then to 300 K in a few ps. r²SCAN+rVV10 then relaxed each glass's atoms and volume at 0 K. Springs kept the hot anions from pairing. So fast a quench leaves more disorder than a real glass has, and the composition may really crystallise or unmix. VASP then calculated the cells in r²SCAN+rVV10 at one k-point, without spin. A cell counts as relaxed if no force is over 0.15 eV/Å. A learned potential proposes how the ions follow a strain or a field, and directions in which it slides are pinned. That can leave one cell's modulus a fifth too high. The moduli are Voigt's averages, an upper bound. Neighbours are counted within 1.32 times the cation's usual distance to its three nearest anions, and their means are over the cations. The mean bond length averages each kind of bond's median. The formation energy is from the elements' crystals and molecules, whose runs had their own cutoff and k-meshes, with no correction. The electrons' responses are plain r²SCAN's. The spectrum is of independent electrons on a finer mesh, with the empty bands raised by HSE06's shift. Tauc's line is fitted where α is 30,000 to 200,000 per cm, and no gap is given where it ends well below the cells' lowest transitions. The index is at 633 nm, from ε∞ in a finite field, with that spectrum's dispersion.", "check_against_measurements": {"summary": "Against measurements on dense films and bulk glasses of oxides and oxynitrides, this method's mean error, and its root-mean-square error in a change, were: density 1% low and 5% (45 cases); Young's modulus 18% low and 21% (29 cases); index 1% high and 3% (34 cases); dielectric constant κ 3% low and 37% (76 cases); Tauc gap 13% low and 23% (31 cases, and 1 with no value). Over amorphous materials of all sorts, they were 1% high and 2% for 50 bond lengths, and 1% high and 13% for 53 coordination numbers. No formation energy or thermal conductivity was compared.", "properties": {"density": {"bar": "met", "least_change_taken_as_resolved": "12%"}, "Young's modulus": {"bar": "missed, with an error in a change of 21% (23% among films), against a bar of 11% and 64% for predicting no change", "least_change_taken_as_resolved": "26%"}, "refractive index": {"bar": "missed, with an error in a change of 4.1% among films, against a bar of 3.5% and 19% for predicting no change", "least_change_taken_as_resolved": "7%"}, "dielectric constant κ": {"bar": "missed, with an error in a change of 37% (45% among films), against a bar of 15% and 90% for predicting no change", "least_change_taken_as_resolved": "57%"}, "Tauc gap": {"bar": "missed, with an error in a change of 23%, against a bar of 9% and 39% for predicting no change", "least_change_taken_as_resolved": "26%"}, "mean bond length": {"bar": "missed, with an error in a change of 2.7% among films, against a bar of 2% and 22% for predicting no change", "least_change_taken_as_resolved": "4%"}, "mean coordination number": {"bar": "missed, with an error in a change of 13% (15% among films), against a bar of 10% and 69% for predicting no change", "least_change_taken_as_resolved": "17%"}}}, "density_g_per_cm3": {"mean": 2.564, "standard_error": 0.064, "cells": 6}, "youngs_modulus_gpa": {"mean": 65.513, "standard_error": 4.402, "cells": 6}, "refractive_index": {"mean": 1.652, "standard_error": 0.025, "cells": 4}, "static_dielectric_constant": {"mean": 6.112, "standard_error": 0.325, "cells": 4}, "tauc_gap_ev": {"mean": 4.489, "standard_error": 0.069, "cells": 4}, "mean_coordination": {"mean": 3.936, "standard_error": 0.038, "cells": 6}, "mean_bond_length_angstrom": {"mean": 1.658, "standard_error": 0.007, "cells": 6}, "formation_energy_ev_per_atom": {"mean": -2.922, "standard_error": 0.004, "cells": 6}, "reuss_lower_bound_on_youngs_modulus_gpa": 56.478, "neighbours": {"Al": {"O": {"number": 4.288, "median_distance_angstrom": 1.784}}, "B": {"O": {"number": 3.074, "median_distance_angstrom": 1.372}}, "O": {"Al": {"number": 0.59, "median_distance_angstrom": 1.784}, "B": {"number": 0.553, "median_distance_angstrom": 1.372}, "Si": {"number": 0.603, "median_distance_angstrom": 1.622}, "Ti": {"number": 0.534, "median_distance_angstrom": 1.853}}, "Si": {"O": {"number": 4.0, "median_distance_angstrom": 1.622}}, "Ti": {"O": {"number": 4.81, "median_distance_angstrom": 1.853}}}, "spectrum": {"note": "Near and below the gap it includes the defect states that so fast a quench leaves.", "photon_energy_ev": [3.5, 4.0, 4.5, 5.0, 5.5, 6.0, 6.5, 7.0, 7.5], "epsilon_2": [0.0, 0.002, 0.017, 0.173, 0.579, 1.099, 1.404, 1.473, 1.413]}, "notes_on_the_results": {"remarks": ["HSE06's highest filled and lowest empty levels at Γ, which may be a defect's, lie 4.48, 4.02, 3.85, 4.49 eV apart in the cells. It puts the six levels on each side of the gap 1.34 eV further apart, on average, than r²SCAN does.", "Tauc's line is fitted to the cells' mean r²SCAN spectrum of independent electrons, raised by that much, where α is 30,000 to 200,000 cm⁻¹. α first reaches 10,000 cm⁻¹ at 4.85 eV and 100,000 cm⁻¹ at 5.65 eV.", "The cells' own indices are 1.617, 1.698, 1.600, 1.691, and those cells' mean density is 2.523 g/cm³."]}, "run_times": ["melt and quench on the learned potential PET-MAD-S 1.6 (with VASP's single points, to correct its pressure), 6 runs (98 to 101 atoms): 7,156 to 10,309 s each on 4 vCPUs (AMD EPYC).", "r²SCAN+rVV10 relaxation in VASP, 6 runs (98 to 101 atoms): 314 to 745 s each on 16 vCPUs (AMD EPYC, Intel Xeon).", "r²SCAN response to a field in VASP, 4 runs (98 to 101 atoms): 777 to 1,940 s each on 16 vCPUs (AMD EPYC, Intel Xeon).", "r²SCAN response to a field in VASP (again, by damped steps, as the Born charges had missed their sum rule), 2 runs (101 atoms): 2,060 to 3,697 s each on 16 vCPUs (AMD EPYC).", "r²SCAN+rVV10 force constants in VASP, 4 runs (98 to 101 atoms): 581 to 1,101 s each on 16 vCPUs (AMD EPYC, Intel Xeon).", "r²SCAN+rVV10 elastic constants in VASP, 6 runs (98 to 101 atoms): 704 to 1,762 s each on 16 vCPUs (AMD EPYC, Intel Xeon).", "HSE06 levels in VASP, 4 runs (98 to 101 atoms): 154 to 353 s each on 16 vCPUs (AMD EPYC, Intel Xeon).", "r²SCAN optical spectrum in VASP, 4 runs (98 to 101 atoms): 406 to 895 s each on 16 vCPUs (AMD EPYC, Intel Xeon)."]}